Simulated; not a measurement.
{"formula": "Na2CaZrSi2O7F2", "space_group": "P2_1/c", "property": "point defect", "of": {"defect": "Cl on O's site", "site": ["O", "4e", 0.1343, 0.5194, 0.226]}, "method": {"name": "r²SCAN supercell at one k-point, searched from several starting structures in PBEsol, corrected for its size, and set against HSE06's band edges", "program": "VASP 6.6.1, with our DFT code for the band edges and the permittivity, and pydefect 0.10.1 for the correction"}, "notes": ["The remaining notes are on the crystal's structure and ground state.", "The gap in r²SCAN is typically 20 to 30% too narrow, by our tests."], "caution": "Some of these results are doubtful; see the notes after them.", "values": {"host_band_gap_eV": 6.73, "stable_charges": [1], "further_charges_may_be_stable": true, "transition_levels": [], "formation_energy_with_fermi_level_at_valence_band_top_eV": {"+1": -2.07}, "formation_energy_with_fermi_level_in_mid_gap_eV": 1.3, "growth_for_these_energies": {"favours_the_defect": "most", "chemical_potentials_from_elements_at_0_K_eV": {"Cl": -3.24, "O": -4.54}, "in_equilibrium_with": ["elemental Si", "solid CaF₂ from the Materials Project", "solid NaCl from the Materials Project", "solid ZrSiO₄ from the Materials Project", "solid Na₂ZrSi₄O₁₁ from the Materials Project"]}}, "structure": {"cell": {"a": 7.276, "b": 10.495, "c": 10.018, "beta": 89.93}, "sites": [["Na", "4e", 0.1139, 0.0743, 0.1182], ["Na", "4e", 0.3721, 0.5648, 0.3781], ["Ca", "4e", 0.1278, 0.7017, 0.1076], ["Zr", "4e", 0.3735, 0.197, 0.3892], ["Si", "4e", 0.097, 0.1193, 0.6697], ["Si", "4e", 0.3457, 0.6203, 0.8345], ["O", "4e", 0.1253, 0.6507, 0.8382], ["O", "4e", 0.1343, 0.5194, 0.226], ["O", "4e", 0.1625, 0.143, 0.5156], ["O", "4e", 0.1666, 0.2363, 0.7648], ["O", "4e", 0.381, 0.0245, 0.2861], ["O", "4e", 0.4126, 0.6464, 0.9859], ["O", "4e", 0.4221, 0.7285, 0.7333], ["F", "4e", 0.1331, 0.611, 0.5168], ["F", "4e", 0.3742, 0.1267, 0.9879]], "relaxed_in": "r²SCAN", "starting_structure": "a measured one from the Crystallography Open Database"}, "ground_state": {"method": "r²SCAN", "program": "our DFT code", "energy_above_hull_meV_per_atom": 0, "magnetic_order": "none"}, "notes_on_the_results": {"notes": ["Charges from +1 to −1 were calculated, in a supercell of 120 atoms whose images lie 12.4 Å apart. There, at one mean-value k-point, away from Γ, VASP relaxed 13 defect structures with PBEsol, and then, with r²SCAN, the best at each charge that the defect held. A relaxation stops, often at its first step in the second functional, once it is predicted to gain under 4 meV more in the first or 8 meV in the second, and that gain is counted. One that runs out of steps may have up to 50 meV left. The size correction (after Kumagai and Oba) uses a static permittivity of 7.4 to 13.1 by axis. Of three sites it is on the one that is lowest at a charge of +1, by 0.80 and 1.89 eV in PBEsol. Its other charges were started only there, and on another site its levels may differ. Of the seven sites that O has, only three were calculated.", "Aligned by the mean electrostatic potential, HSE06's valence-band top lies 0.81 eV below r²SCAN's, and its conduction-band bottom 0.40 eV above r²SCAN's, whose gap is 5.53 eV with the supercell's settings. Unless it is said below, a deep level stays put while those edges move, so its depth changes by that edge's shift.", "At a charge of +1, it has 1 Si at 2.07 Å, 2 Na at 2.56 to 2.74 Å and 1 Ca at 2.66 Å, where O had 1 Si at 1.59 Å, 1 Ca at 2.25 Å and 2 Na at 2.36 to 2.46 Å, and lies 0.3 Å off the site. At a charge of −1, it has 3 Na at 2.43 to 2.88 Å, 1 F at 2.71 Å, 2 Ca at 2.76 to 2.86 Å and 1 O at 2.89 Å, where O had 1 Si at 1.59 Å, 1 Ca at 2.25 Å and 2 Na at 2.36 to 2.46 Å (of which 1 Si is now 3.33 Å away), and lies 2.0 Å off the site, and one F atom has moved 1.6 Å away from the defect's site.", "The following capture's numbers are only for information, and aren't settled, since the energy of one of its two charges isn't. At a charge of 0 the defect can capture a hole from the valence-band top, which frees 5.24 eV. The atoms then move, by 2.3 amu^½ Å in mass-weighted distance, and give 1.32 eV to phonons, so the emission peaks at 3.92 eV. Of that relaxation, 0.43 eV is the correction for the cell's size, mostly for the ions' polarisation beyond it. The motion and its forces are only those within the cell. By the forces that set off that motion, the phonons' mean energy is 81 meV, and so the Huang–Rhys factor is 16. That makes the band 0.77 eV wide at half its height in the cold, and 0.80 eV at 300 K. The two states' parabolas cross 2.9 eV up, which is the classical barrier to capture without light. Any error in HSE06's gap passes into these energies. This capture is at the level (+1/0), 5.24 eV above the valence-band top and 1.50 eV below the conduction-band bottom. That isn't among the levels above, since the state at a charge of 0 misses being stable by 0.06 eV where it comes nearest. In that state the electron traps itself. 87% of its orbital is on one Zr. The Zr's 5 bonds to O, of 2.05 to 2.12 Å, lengthen by between 0.06 and 0.14 Å, and its bond to F, of 2.09 Å, lengthens by 0.08 Å.", "At a charge of −1, but for the move of the conduction-band bottom to HSE06's, electrons are bound hardly more deeply than in the perfect crystal, if at all, and may lie on the host. So that charge isn't counted. Whether a charge more negative than +1 is stable isn't known, since that turns on an energy that this method can't give.", "These numbers aren't settled, and are only for information. With the Fermi level at the valence-band top, the formation energy came out at 3.17 eV at a charge of 0 and 8.29 eV at −1. Counted from the valence-band top, the runs put the level (+1/−1) at 5.18 eV.", "Cl₂, F₂ and O₂ are taken as no richer than at 1000 K and 1 bar, and all else is at 0 K. With the Fermi level less than 2.07 eV above the valence-band top its energy is below zero, so it would form until it had pushed the Fermi level back. The supercell's shape and volume were held, and the strain around this Cl reaches its images, so the formation energies may be too high or too low.", "At a charge of −1 it has moved so far that it is really an interstitial beside a vacancy. Only the nearest neighbours are listed, so longer bonds may be left out. HSE06 often makes so wide a gap too narrow, by a few tenths of an eV or, in the widest, by over 2 eV, so levels may lie further from one edge or both than is given, and one just inside the true gap may be missed. The edges' error also passes into the formation energies of charged states, and of those with a shallow or localised carrier."], "on_the_method": {"known_error": "Twenty donors' levels were 0.15 eV from measured ones on average, but the seven deeper than 0.1 eV were 0.4 off and the worst 1.4; formation energies were 0.5 eV off for Schottky and Frenkel pairs, nearly all in halides, and a like calculation of neutral oxygen vacancies was 0.8 eV off."}}, "run_times": {"this_property": ["Our DFT code, r²SCAN single point (60 atoms, 16 k-points): 8 s on 16 vCPUs (AMD EPYC).", "Our DFT code, HSE06 single point with band energies (60 atoms, 12 k-points, bands at 3 k-points): 5.2 min on 32 vCPUs (Intel Xeon).", "Our DFT code, r²SCAN single point with band energies (60 atoms, 36 k-points, bands at 4 k-points): 39 s on 16 vCPUs (Intel Xeon).", "Our DFT code, r²SCAN DFPT Γ-point phonons, permittivity and Born charges with their ground state (60 atoms, 16 k-points, further k-points of its own for the field's response): 7.2 min on 16 vCPUs (Intel Xeon).", "pydefect, finite-size charge corrections, 20 runs: 2 to 4 s each on 4 vCPUs, summing to 52 s.", "Its runs, timed or not, include those on the perfect crystal, and any on an element, but not those behind its hull of competing phases."]}}